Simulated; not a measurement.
{"formula": "ZrW2O8", "space_group": "P-3m1", "property": "quasiparticle band gap", "method": {"name": "G₀W₀ from r²SCAN, without phonons or spin–orbit coupling, but for the values that name the coupling", "program": "dft", "known_error": "In our tests on 47 oxides of early transition metals, G₀W₀ from r²SCAN was nearly always too wide: by 0.3 eV on average against ten band gaps, and by 1.2 against 37 edges of absorption. With Ti, V or Cr that is probably partly because our basis is incomplete."}, "notes": ["For the gap with spin–orbit coupling, each band edge is moved as the coupling moves it in r²SCAN.", "Excitons absorb light below this gap: by some tens of meV in a covalent semiconductor, by up to several tenths of an eV in an oxide, and by 1 to 4 eV where molecular ions or separate groups, such as NO₂⁻ or VO₄³⁻, hold them.", "The DFT code gives the quasiparticle levels, and our own scripts extrapolate them in plane waves and k-points and interpolate them onto a denser mesh of k-points.", "Coordinates of k are in the reciprocal axes of the conventional cell."], "caution": "The crystal's structure or ground state is in some doubt; see the notes after the results.", "values": {"band_gap_eV": 5.8, "gap_type": "indirect, but nearly direct", "valence_top_at": "near k = (0, 0.29, 0.14)", "conduction_bottom_at": "Γ", "least_direct_gap_eV": 5.86, "least_direct_gap_at": "Γ", "numerical_error_eV": 0.07, "quasiparticle_weight_at_valence_top": 0.75, "quasiparticle_weight_at_conduction_bottom": 0.81, "gap_between_the_same_states_in_r²SCAN_eV": 4.02, "gap_between_the_same_states_with_bare_exchange_eV": 14.0, "band_gap_with_spin_orbit_eV": 5.72, "gap_type_with_spin_orbit": "direct, or nearly so", "valence_top_with_spin_orbit_at": "Γ", "least_direct_gap_with_spin_orbit_eV": 5.72}, "measured": ["Measured on Zr(WO4)2 (P213): band gap 4.0 eV.", "Measured on ZrW2O8 (P213): band gap 4.0 eV (powder)."], "structure": {"cell": {"a": 5.955, "c": 5.417}, "sites": [["Zr", "1a", 0, 0, 0], ["W", "2d", "1/3", "2/3", 0.3132], ["O", "2d", "1/3", "2/3", 0.631], ["O", "6i", 0.1675, 0.8325, 0.2133]], "relaxed_in": "r²SCAN+rVV10", "starting_structure": "a calculated one from the Alexandria database"}, "ground_state": {"method": "r²SCAN+rVV10", "program": "dft", "energy_above_hull_meV_per_atom": 82, "band_gap_eV": 4.01, "band_gap_with_spin_orbit_eV": 3.92, "magnetic_order": "none"}, "notes_on_the_results": {"notes": ["G₀W₀ starts from r²SCAN without rVV10, whose gap on this structure is 4.02 eV.", "On 48 k-points, with the screening and the empty bands cut off at 100 eV, G₀W₀'s gap is an unconverged 5.56 eV. Extrapolating the mesh, from 18 and 48 points, changes that by −0.01 eV. Extrapolating the basis, by runs with harder PAW files and cutoffs of up to 260 eV on a coarser mesh, and by a remainder that is fitted to higher cutoffs in small cells, changes it by +0.25 eV. An edge lies between the mesh's points, where the correction is interpolated. The numerical error is about ±0.07 eV, mostly from the basis.", "The remaining notes are on the crystal's structure and ground state.", "The crystal's relaxation moved far from the starting structure.", "Another structure of this formula, one built by analogy with a form of ZrMo₂O₈, in space group C2/m, lies 20 meV per atom below the crystal."]}, "run_times": {"this_property": ["G₀W₀@r²SCAN quasiparticle energies with their ground state, 5 runs (11 atoms): from 12 s (2×2×2 k-mesh, 422 bands, 100 eV screening cutoff) to 45 s (48 k-points, 422 bands, 100 eV screening cutoff) on 4 vCPUs (AMD EPYC), summing to 2.2 min.", "G₀W₀@r²SCAN quasiparticle energies with their ground state (11 atoms, 2×2×2 k-mesh, 1,642 bands, 260 eV screening cutoff): 36 s on 16 vCPUs (AMD EPYC).", "r²SCAN+rVV10 single point with band energies, 2 runs (11 atoms, 80 k-points): 6 s (bands at 8 k-points) and 6 s (bands at 1 k-point) on 4 vCPUs (AMD EPYC).", "r²SCAN single point, 2 runs (11 atoms): 5 s (80 k-points) and 13 s (336 k-points) on 4 vCPUs (AMD EPYC).", "r²SCAN single point with band energies, 2 runs (11 atoms, 80 k-points): 7 s (bands at 15 k-points) and 9 s (bands at 52 k-points) on 4 vCPUs (AMD EPYC).", "r²SCAN+SOC single point with band energies (11 atoms, 80 k-points, with a search for the band edges over many further k-points): 7 s on 16 vCPUs (AMD EPYC).", "Together these used 23 vCPU-minutes."]}}